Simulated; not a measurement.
{"formula": "GeS", "space_group": "Pnma", "property": "the electronic and static permittivities, Born charges and optical vibrations at Γ", "method": {"name": "the dielectric response, starting from the crystal as relaxed in r²SCAN", "program": "our DFT code", "run_in": "r²SCAN", "as_run": ["Our DFT code calculated the response to a field and the vibrations at Γ by perturbation theory in r²SCAN, for the relaxed crystal. The k-mesh may be coarse for the vibrations. It wasn't refined further, since a small error in their forces would change the static permittivity by under 4%."], "by_quantity": ["birefringence: r²SCAN, of the electrons alone, at long wavelengths; in size", "refractive index: r²SCAN, of the electrons alone, at long wavelengths"], "in_general": "Perturbation theory gives the electronic permittivity and, except in most magnets, the Born charges. Where it can't take the ground state's functional, another stands in. Harmonic vibrations give the ions' part. Against measurements, r²SCAN's electronic permittivity was typically 5% off (HSE06's 2%), at worst 31% high or 66% low, and the top frequency 3%. Across 120 crystals, r²SCAN's static permittivity was typically 4% off below 20, and 21% above. Our DFT code gives the electrons' response and force constants. A repeat uses VASP. Our own scripts take slopes where runs give only forces or Berry phases, impose symmetry and sum rules, find the modes, and apply Gonze and Lee's formulas.", "caveats": ["In our tests r²SCAN's ε∞ was 7% above measurement in GaAs, but 29% in Cu₂O, whose band edge has d states."]}, "notes": ["Our DFT code calculated the response to a field and the vibrations at Γ by perturbation theory in r²SCAN, for the relaxed crystal. The k-mesh may be coarse for the vibrations. It wasn't refined further, since a small error in their forces would change the static permittivity by under 4%."], "caution": "Some of these results are doubtful; see the notes after them.", "values": {"electronic_permittivity": 9.36, "static_permittivity": 15.1, "refractive_index": 3.06, "birefringence": 0.127, "lowest_optical_vibration_at_Γ_in_cm⁻¹": 35, "highest_vibration_at_Γ_without_the_longitudinal_shift_in_cm⁻¹": 343, "highest_vibration_at_Γ_with_the_longitudinal_shift_in_cm⁻¹": 343}, "structure": {"cell": {"a": 10.832, "b": 3.589, "c": 4.55}, "sites": [["Ge", "4c", 0.1283, 0.25, 0.1361], ["S", "4c", 0.3446, 0.25, 0.987]], "relaxed_in": "r²SCAN", "starting_structure": "a measured one from the Crystallography Open Database"}, "notes_on_the_results": {"notes": ["Electronic permittivity ε∞, with the ions held: 9.04 along a, 9.82 along b and 9.22 along c, with a mean of 9.36. Well below the gap and above the vibrations, the mean gives a refractive index of 3.060, and the birefringence is 0.127. Light that passes straight through the layers has indices of 3.037 and 3.134, which differ by 0.097. In r²SCAN, whose gaps are usually too narrow, the least direct gap is only 1.36 eV, so the index and the figures that follow from it may be too large. In our tests r²SCAN's ε∞ was 7% above measurement in GaAs, but 29% in Cu₂O, whose band edge has d states.", "Born charges in e, as means over directions: Ge +2.48 (principal values +2.01, +2.68 and +2.76), S −2.48 (principal values −3.29, −2.76 and −1.40).", "Static permittivity, with the ions free and the cell held: 13.3 along a, 17.3 along b and 14.7 along c, with a mean of 15.1. For a field straight across the layers it is 13.3. Of the 5.72 that the ions add to the mean, 2.49 comes from the vibration at 226 cm⁻¹ (kinetic energy 69% S and 31% Ge), 1.26 from that at 284 cm⁻¹ (72% S and 28% Ge) and 0.95 from that at 264 cm⁻¹ (71% S and 29% Ge). The lowest vibration that adds 0.1 or more is at 110 cm⁻¹ (73% Ge and 27% S), and adds 0.51. The polar vibrations' mean frequency, weighted by what each adds and taken over inverse squares, is 206 cm⁻¹.", "Optical vibrations at Γ, without the longitudinal shift, run from 35 to 343 cm⁻¹, and number 21. The lowest one's kinetic energy is 71% Ge and 29% S, and the highest one's 73% S and 27% Ge. With the field that a long polar wave brings, the polar vibrations reach 339 cm⁻¹ at most, so the highest frequency is still the 343 of one that isn't polar."], "on_the_method": {"caveats": ["In r²SCAN, whose gaps are usually too narrow, the least direct gap is only 1.36 eV, so the index and the figures that follow from it may be too large."]}}, "run_times": {"this_calculation": ["Our DFT code, r²SCAN DFPT Γ-point phonons, permittivity and Born charges with their ground state (8 atoms, 120 k-points, 288-point k-mesh for the field's response in a reduced basis): 2.1 min on 16 vCPUs (AMD EPYC)."]}}